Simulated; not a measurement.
{"formula": "Tl3AsS4", "space_group": "Pnma", "property": "an insulator's quasiparticle gap, as photoemission measures it", "method": {"name": "G₀W₀, starting from the crystal as relaxed in r²SCAN+rVV10", "program": "dft", "settings": {"start": "r²SCAN"}, "as_run": ["G₀W₀ from r²SCAN, by the DFT code, on the structure that r²SCAN+rVV10 relaxed in the DFT code, with the screening's full dependence on frequency and without spin–orbit coupling or phonons."], "by_quantity": ["band gap, least direct gap: G₀W₀ from r²SCAN"], "in_general": "One step of many-body perturbation theory corrects a starting functional's band edges for screened exchange and correlation. Excitons, phonons and spin–orbit coupling, which usually lower absorption edges, are left out. Started from r²SCAN it averaged 0.1 eV above 24 simple solids' measured gaps, and started from HSE06 0.3, scattering by 0.2. From r²SCAN, shallow filled d levels left gaps too narrow, by 1.4 eV in CuCl and 0.5 in ZnO, probably partly because our basis is incomplete. The DFT code calculates the quasiparticle levels. Our own scripts extrapolate them in plane waves and k-points, interpolate the corrections onto the crystal's denser bands, and for heavy atoms may estimate spin–orbit coupling from its effect in r²SCAN."}, "notes": ["G₀W₀ from r²SCAN, by the DFT code, on the structure that r²SCAN+rVV10 relaxed in the DFT code, with the screening's full dependence on frequency and without spin–orbit coupling or phonons."], "caution": "Some of these results are doubtful; see the notes after them.", "values": {"band_gap_by_G₀W₀_from_r²SCAN_in_eV": 2.59, "least_direct_gap_by_G₀W₀_from_r²SCAN_in_eV": 2.63, "excess_of_the_least_direct_gap_over_the_band_gap_by_G₀W₀_from_r²SCAN_in_eV": 0.04}, "structure": {"cell": {"a": 8.889, "b": 10.781, "c": 9.083}, "sites": [["Tl", "4c", 0.1121, 0.25, 0.1098], ["Tl", "8d", 0.0633, 0.5485, 0.3045], ["As", "4c", 0.2187, 0.25, 0.5271], ["S", "4c", 0.1936, 0.25, 0.7674], ["S", "4c", 0.494, 0.25, 0.0674], ["S", "8d", 0.1565, 0.5854, 0.9644]], "relaxed_in": "r²SCAN+rVV10", "starting_structure": "a measured one from the Crystallography Open Database"}, "notes_on_the_results": {"notes": ["Band gap by G₀W₀: 2.59 eV, indirect, from the zone-boundary point k = (0, 0, 0.5) to a point near k = (0, 0, 0.17). At their nearest, the two edges' k-points lie 0.23 Å⁻¹ apart. The least direct gap is 2.63 eV, at a point near k = (0, 0, 0.17). Other k-points, in another valley or along a flat band, lie so near an edge in energy that whether the gap is direct is too close to tell. Taken at face value, the valence band is 0.06 eV lower at Γ than at the zone-boundary point k = (0, 0, 0.5). Here k is in the reciprocal axes of the conventional cell.", "In r²SCAN without rVV10, G₀W₀'s two edge states lie 1.71 eV apart. With bare exact exchange in place of r²SCAN's exchange and correlation they would lie 7.3 eV apart, so screening takes back 4.8 eV. The quasiparticles' weights Z are 0.76 at the top and 0.78 at the bottom.", "Convergence: 8 k-points, with the screening and the empty bands cut off at 100 eV, give an unconverged 2.53 eV. Extrapolating the mesh, from 4 and 8 points, changes that by −0.01 eV. Extrapolating the basis, by runs with harder PAW files and cutoffs of up to 260 eV on a coarser mesh, and by a remainder that is fitted to higher cutoffs in small cells, changes it by +0.07 eV. An edge lies between the mesh's points, where the correction is interpolated. The numerical error is about ±0.06 eV, mostly from the basis.", "Spin–orbit coupling narrows r²SCAN's gap by 0.09 eV, and with its effect on each edge G₀W₀ would give about 2.51 eV."], "on_the_method": {"caveats": ["An edge lies between the mesh's points, where the correction is interpolated. The numerical error is about ±0.06 eV, mostly from the basis."], "uncertainty_of_the_calculation": {"band gap": "0.06 eV"}}}, "run_times": {"this_calculation": ["G₀W₀@r²SCAN quasiparticle energies with their ground state, 3 runs (32 atoms): from 20 s (1 k-point, 2,331 bands, 105 eV screening cutoff) to 2.7 min (1 k-point, 4,393 bands, 165 eV screening cutoff) on 16 vCPUs, summing to 4.4 min.", "G₀W₀@r²SCAN quasiparticle energies with their ground state, 2 runs (32 atoms): 62 s (2×2×2 k-mesh, 2,132 bands, 100 eV screening cutoff) and 2.0 min (1 k-point, 8,490 bands, 260 eV screening cutoff) on 60 vCPUs (AMD EPYC).", "G₀W₀@r²SCAN quasiparticle energies with their ground state (32 atoms, 1 k-point, 2,132 bands, 100 eV screening cutoff): 51 s on 4 vCPUs (AMD EPYC).", "r²SCAN single point (32 atoms, 3×3×3 k-mesh): 26 s on 4 vCPUs (AMD EPYC).", "r²SCAN single point (32 atoms, 54 k-points): 10 s on 16 vCPUs (AMD EPYC).", "r²SCAN single point with band energies, 4 runs (32 atoms, 3×3×3 k-mesh): from 7 s (bands at 3 k-points) to 34 s (bands at 49 k-points) on 16 vCPUs, summing to 1.7 min.", "r²SCAN+SOC single point with band energies (32 atoms, 3×3×3 k-mesh, with a search for the band edges over many further k-points): 48 s on 16 vCPUs (AMD EPYC).", "r²SCAN+rVV10 single point with band energies (32 atoms, 3×3×3 k-mesh, bands at 3 k-points): 12 s on 16 vCPUs (Intel Xeon).", "Together these used 5.1 vCPU-hours."]}}